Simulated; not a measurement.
{"material": "amorphous SiO₂/largely crystalline HfO₂ with an oxide layer of 75% Ga and 25% Sc", "family": "dipole layers between amorphous silica and largely crystalline hafnia", "design": {"dopant": "Sc", "codopant": "Ga", "share": 75}, "added_cations_1e14_per_cm2": {"Ga": 5.44, "Sc": 1.81}, "method": "Learned potentials made this structure. NEP89 quenched the two films, and PET-MAD relaxed them, and then, with every mass set to 25 u, melted the middle of the stack at 5000 K, held it at 3200 K for 4.5 ps, cooled it to 1400 K in 9 ps and then to 100 K, and relaxed it. r²SCAN at 500 eV (PAW, Γ point, dipole correction) then relaxed it for up to 12 steps, towards 0.12 eV/Å. Atoms tagged 0 stayed where the potentials put them, and those tagged 2 moved as one body. The undoped stacks' and crystalline oxides' values were calculated beforehand in the DFT code, with the same PAW files. A threshold shift is the vacuum step of a blank, which is the same stack with a layer of HfO₂, less this stack's.", "check_against_measurements": "This method missed its check: for six elements, differences between mean shifts were 0.32 V off, where 0.25 was allowed and predicting no change gives 0.44. That supports a large change's direction, and not its size. The other quantities are unchecked. No measured shift was compared for Ga. Measured with Sc alone, in other stacks: −0.05 V for a whole film of its oxide, with fixed charge taken out (Adachi et al., ECS Transactions 11(4), 157, 2007).", "limits": "There is no silicon channel, gate metal or fixed charge, and the layer was put at the interface by hand. The potentials have no explicit long-range electrostatics. PET-MAD's energies favour large dipoles more than r²SCAN's do, so it probably exaggerates differences between layers. The slab's free faces can set its gap. The melt's height is fixed by an assumed volume for each oxide, which the added thickness mostly repeats.", "note": "This is one small glass. Its step scatters from glass to glass by 0.6 to 1.2 V, depending on the layer, so only the mean of many is a prediction. A state's shares are as the DFT code divides it among the atoms, and another division would give other shares.", "zero_of_the_shifts": "The blank only adds HfO₂ to HfO₂, which should shift nothing, yet its vacuum step lies 0.26 ± 0.05 V from that of the stack with no layer, for an unknown cause. So the zero of these shifts is unsure by about that much, and those from the blank were mostly more negative than the measured ones.", "threshold_shift_of_all_cells_V": {"mean": 0.043, "standard_error": 0.068, "cells": 127, "mean_from_the_stack_with_no_layer": 0.308}, "r2SCAN": {"vacuum_step_hafnia_less_silica_eV": -2.388, "slab_gap_eV": 2.818, "highest_filled_state_shares": {"O": 0.95, "Si": 0.02, "Hf": 0.01, "Ga": 0.02, "Sc": 0.0}, "lowest_empty_state_shares": {"O": 0.41, "Si": 0.0, "Hf": 0.07, "Ga": 0.48, "Sc": 0.04}, "threshold_shift_V": 0.728, "largest_force_left_eV_per_angstrom": 0.756, "dopants": {"Ga": {"effective_coordination_number": 4.06, "oxygen_bond_angstrom": 1.861, "share_of_its_oxygens_on_Si": 0.32, "share_of_its_oxygens_on_Hf": 0.53}, "Sc": {"effective_coordination_number": 4.89, "oxygen_bond_angstrom": 2.109, "share_of_its_oxygens_on_Si": 0.33, "share_of_its_oxygens_on_Hf": 0.56}}, "Si_O_Si_bridges": 44, "oxygens_on_one_Si": 8, "O_O_bonds": 0}, "structure_from_the_learned_potentials": {"cell_angstrom": [10.5, 10.5, 29.0], "elements": "O O O O O O Si O O O O Si O Si O O O O O O Si Si O O O Si O O Si Si O O Si O O O Si Si O O O Si O Si O Si O O O O O Si Si Si O O Si Si O Si O Si O Si O O O Si O O O Si O Hf Hf O O Hf O Hf Hf O O Hf O O Hf O O O O O Hf Hf Hf O O O O O O Hf O Hf O O O Hf O Hf O Hf Hf Hf O O Hf O O O O O O Hf O O O O O O O O Hf O O O Hf Hf O O Hf Hf O O Ga Sc Sc O Ga Ga O O O Ga O O O O Ga Ga O O O O", "tags": "01110010100100101010101110010100001011001011010001100111001001001101110112221122112222222111111122212222122211122111112121111222112112212122211111111111111111111111", "positions_angstrom": [[5.513, 0.102, 5.779], [9.642, 0.778, 10.158], [9.206, 7.794, 12.23], [6.031, 6.864, 10.705], [1.048, 9.253, 6.542], [4.401, 6.578, 8.667], [4.266, 3.888, 9.84], [0.268, 1.223, 5.738], [6.082, 1.85, 12.704], [9.171, 1.807, 7.724], [7.974, 6.078, 5.61], [5.043, 3.074, 12.44], [6.774, 4.021, 6.588], [9.333, 6.546, 8.351], [9.401, 2.644, 12.043], [2.059, 8.61, 8.856], [8.085, 0.287, 12.238], [5.366, 3.629, 8.669], [9.388, 6.511, 9.944], [2.837, 3.448, 9.229], [5.121, 7.661, 9.646], [8.251, 4.642, 6.388], [3.958, 5.238, 10.749], [5.875, 6.989, 13.392], [4.673, 2.765, 10.905], [6.03, 10.327, 8.793], [4.247, 4.987, 6.625], [6.272, 0.235, 10.363], [10.263, 1.562, 8.876], [2.446, 8.493, 10.421], [8.074, 7.434, 7.796], [4.642, 2.486, 6.37], [9.298, 1.867, 6.104], [9.106, 3.44, 5.666], [10.431, 0.249, 12.769], [2.879, 0.58, 6.278], [6.458, 0.402, 12.002], [2.613, 5.757, 11.6], [4.71, 0.629, 8.252], [7.489, 8.835, 5.683], [2.441, 7.688, 16.281], [4.408, 0.924, 6.662], [1.929, 7.019, 10.857], [2.138, 2.372, 13.097], [7.22, 0.104, 7.739], [9.94, 3.869, 12.963], [5.75, 8.758, 8.556], [9.016, 5.047, 7.777], [2.831, 7.26, 6.722], [8.917, 4.213, 14.169], [2.027, 1.028, 14.076], [1.318, 0.357, 6.658], [1.547, 7.996, 7.448], [1.67, 3.193, 10.336], [5.654, 4.546, 12.588], [1.662, 4.484, 11.276], [7.268, 7.373, 6.363], [4.265, 6.544, 7.045], [5.823, 9.789, 12.915], [5.257, 3.793, 7.057], [1.049, 0.831, 8.195], [6.211, 6.046, 12.158], [5.643, 7.14, 6.403], [7.098, 10.354, 6.127], [1.883, 2.033, 11.506], [4.066, 8.506, 10.519], [0.276, 7.023, 7.731], [9.465, 1.041, 11.755], [7.752, 5.639, 11.922], [0.322, 2.954, 9.5], [8.124, 0.929, 5.466], [9.13, 6.363, 11.536], [9.298, 5.216, 19.652], [0.501, 1.861, 23.104], [0.502, 7.116, 23.102], [5.754, 3.014, 23.525], [5.669, 8.62, 15.846], [5.679, 3.225, 18.218], [9.255, 8.265, 23.527], [9.252, 9.701, 21.998], [0.5, 0.825, 19.382], [8.84, 2.076, 19.28], [2.246, 8.263, 23.528], [7.501, 7.117, 23.107], [7.501, 0.611, 21.517], [4.001, 0.611, 21.515], [2.252, 4.45, 22.005], [5.752, 8.265, 23.534], [9.252, 5.823, 23.475], [5.749, 4.671, 19.9], [5.834, 1.862, 19.621], [0.114, 7.716, 18.131], [5.811, 8.727, 17.742], [2.077, 8.687, 17.844], [7.532, 0.596, 19.473], [3.958, 9.618, 17.948], [7.505, 3.338, 21.71], [4.001, 5.863, 21.52], [0.504, 5.854, 21.522], [7.75, 7.532, 18.134], [0.503, 3.328, 21.713], [4.001, 7.114, 23.106], [5.748, 0.573, 23.472], [2.25, 9.698, 21.997], [2.309, 1.881, 19.697], [0.501, 8.578, 21.704], [2.254, 5.821, 23.476], [5.753, 4.454, 22.001], [0.844, 10.392, 17.436], [3.976, 0.616, 19.383], [9.449, 1.898, 16.073], [5.751, 9.702, 22.003], [9.255, 4.452, 22.004], [7.377, 5.921, 19.31], [2.435, 7.234, 19.305], [8.832, 7.374, 15.436], [2.403, 3.283, 18.231], [5.794, 9.834, 19.786], [2.249, 3.01, 23.533], [4.026, 1.995, 17.835], [4.002, 3.336, 21.716], [1.495, 5.152, 17.749], [2.242, 4.644, 19.936], [3.95, 5.897, 19.432], [7.327, 4.498, 17.922], [9.25, 0.571, 23.471], [4.002, 8.585, 21.718], [0.501, 0.604, 21.519], [5.451, 7.059, 18.867], [0.456, 2.502, 18.118], [7.5, 5.864, 21.523], [3.641, 2.954, 13.301], [9.072, 8.484, 16.997], [9.252, 3.013, 23.53], [5.75, 5.823, 23.475], [7.063, 2.151, 17.033], [7.502, 1.867, 23.1], [0.664, 6.07, 19.289], [7.501, 8.585, 21.716], [2.25, 0.568, 23.469], [4.0, 1.863, 23.101], [8.982, 3.204, 17.575], [2.114, 9.933, 19.797], [1.895, 9.661, 11.338], [1.104, 4.688, 16.008], [0.887, 1.39, 15.895], [9.403, 9.143, 13.549], [0.754, 5.975, 14.837], [5.13, 8.522, 14.015], [9.373, 5.727, 15.032], [7.535, 10.047, 17.638], [2.825, 6.103, 13.143], [3.303, 8.76, 13.863], [1.88, 9.849, 13.134], [9.76, 4.762, 16.631], [1.966, 3.069, 16.155], [0.766, 8.701, 14.132], [10.152, 5.292, 12.216], [7.935, 0.791, 16.149], [2.102, 7.338, 14.415], [8.776, 9.898, 15.418], [0.871, 3.298, 13.638], [9.314, 10.054, 19.848], [4.111, 4.536, 17.951]]}, "structure_after_r2SCAN": {"cell_angstrom": [10.5, 10.5, 29.0], "elements": "O O O O O O Si O O O O Si O Si O O O O O O Si Si O O O Si O O Si Si O O Si O O O Si Si O O O Si O Si O Si O O O O O Si Si Si O O Si Si O Si O Si O Si O O O Si O O O Si O Hf Hf O O Hf O Hf Hf O O Hf O O Hf O O O O O Hf Hf Hf O O O O O O Hf O Hf O O O Hf O Hf O Hf Hf Hf O O Hf O O O O O O Hf O O O O O O O O Hf O O O Hf Hf O O Hf Hf O O Ga Sc Sc O Ga Ga O O O Ga O O O O Ga Ga O O O O", "tags": "01110010100100101010101110010100001011001011010001100111001001001101110112221122112222222111111122212222122211122111112121111222112112212122211111111111111111111111", "positions_angstrom": [[5.513, 0.102, 5.779], [9.692, 0.693, 10.151], [9.415, 7.04, 12.62], [6.094, 6.861, 10.644], [1.048, 9.253, 6.542], [4.401, 6.578, 8.667], [4.29, 3.799, 9.828], [0.268, 1.223, 5.738], [6.209, 1.786, 12.66], [9.171, 1.807, 7.724], [7.974, 6.078, 5.61], [5.113, 2.972, 12.406], [6.774, 4.021, 6.588], [9.333, 6.546, 8.351], [9.209, 2.302, 12.208], [2.059, 8.61, 8.856], [8.07, -0.057, 12.156], [5.366, 3.629, 8.669], [9.432, 6.604, 9.958], [2.837, 3.448, 9.229], [5.145, 7.651, 9.623], [8.251, 4.642, 6.388], [4.127, 5.178, 10.695], [6.221, 6.901, 13.246], [4.699, 2.665, 10.882], [6.03, 10.327, 8.793], [4.247, 4.987, 6.625], [6.309, 0.269, 10.319], [10.263, 1.562, 8.876], [2.456, 8.35, 10.379], [8.074, 7.434, 7.796], [4.642, 2.486, 6.37], [9.298, 1.867, 6.104], [9.106, 3.44, 5.666], [10.413, 0.05, 12.825], [2.879, 0.58, 6.278], [6.473, 0.314, 11.94], [2.809, 5.649, 11.578], [4.71, 0.629, 8.252], [7.489, 8.835, 5.683], [2.692, 7.404, 16.104], [4.408, 0.924, 6.662], [2.02, 6.843, 10.816], [2.219, 2.223, 12.937], [7.22, 0.104, 7.739], [9.891, 3.62, 12.808], [5.75, 8.758, 8.556], [9.016, 5.047, 7.777], [2.831, 7.26, 6.722], [9.024, 4.281, 13.976], [2.186, 0.817, 13.802], [1.318, 0.357, 6.658], [1.547, 7.996, 7.448], [1.692, 3.146, 10.327], [5.681, 4.455, 12.592], [1.9, 4.326, 11.413], [7.268, 7.373, 6.363], [4.265, 6.544, 7.045], [5.638, 9.779, 12.759], [5.257, 3.793, 7.057], [1.049, 0.831, 8.195], [6.291, 5.899, 12.006], [5.643, 7.14, 6.403], [7.098, 10.354, 6.127], [1.914, 1.882, 11.371], [4.068, 8.446, 10.528], [0.276, 7.023, 7.731], [9.439, 0.771, 11.752], [7.743, 5.34, 11.59], [0.308, 2.948, 9.536], [8.124, 0.929, 5.466], [9.192, 5.994, 11.426], [9.347, 4.804, 19.144], [0.573, 1.587, 22.575], [0.574, 6.842, 22.574], [5.826, 2.74, 22.997], [5.83, 8.421, 15.511], [5.758, 3.039, 17.785], [9.328, 7.992, 22.998], [9.325, 9.427, 21.47], [0.497, 0.765, 18.927], [8.994, 1.809, 18.961], [2.319, 7.99, 23.0], [7.573, 6.844, 22.578], [7.573, 0.338, 20.989], [4.073, 0.338, 20.987], [2.324, 4.176, 21.477], [5.824, 7.991, 23.006], [9.324, 5.55, 22.947], [5.798, 4.428, 19.409], [5.864, 1.671, 19.23], [0.237, 7.442, 17.795], [5.928, 8.482, 17.382], [2.146, 8.471, 17.578], [7.545, 0.467, 18.942], [4.046, 9.365, 17.538], [7.577, 3.064, 21.182], [4.074, 5.589, 20.992], [0.577, 5.581, 20.994], [7.878, 7.426, 17.874], [0.575, 3.055, 21.184], [4.073, 6.84, 22.578], [5.821, 0.3, 22.944], [2.323, 9.425, 21.468], [2.419, 1.614, 19.127], [0.574, 8.305, 21.175], [2.327, 5.548, 22.948], [5.825, 4.18, 21.472], [0.725, 10.155, 17.085], [4.064, 0.395, 18.881], [9.517, 1.977, 15.737], [5.823, 9.428, 21.474], [9.328, 4.178, 21.476], [7.429, 5.738, 18.833], [2.457, 6.934, 18.905], [9.051, 7.49, 15.319], [2.534, 2.995, 17.627], [5.899, 9.61, 19.309], [2.322, 2.737, 23.005], [4.193, 1.738, 17.314], [4.074, 3.063, 21.188], [1.809, 4.919, 17.109], [2.336, 4.344, 19.392], [3.98, 5.636, 18.894], [7.356, 4.37, 17.424], [9.323, 0.297, 22.942], [4.075, 8.312, 21.189], [0.573, 0.331, 20.99], [5.545, 6.782, 18.403], [0.488, 2.64, 18.023], [7.573, 5.59, 20.994], [3.694, 2.83, 13.247], [9.3, 8.57, 16.976], [9.324, 2.739, 23.002], [5.822, 5.549, 22.946], [7.22, 1.909, 16.878], [7.574, 1.594, 22.571], [0.737, 5.643, 18.599], [7.573, 8.312, 21.187], [2.322, 0.295, 22.94], [4.073, 1.59, 22.573], [9.117, 3.184, 17.334], [2.215, 9.708, 19.345], [1.768, 9.458, 11.283], [1.076, 4.296, 15.47], [0.642, 0.829, 15.206], [9.575, 8.795, 13.563], [0.894, 5.801, 14.471], [5.242, 8.334, 13.768], [9.529, 5.877, 14.668], [7.568, 9.884, 17.159], [3.155, 5.994, 13.085], [3.429, 8.549, 13.706], [2.09, 9.623, 13.023], [9.922, 4.781, 16.409], [1.779, 2.583, 15.781], [0.952, 8.604, 14.146], [10.107, 4.702, 11.66], [8.111, 0.74, 15.815], [2.291, 7.124, 14.327], [9.244, 9.986, 15.259], [0.862, 3.074, 13.477], [9.347, 9.753, 19.21], [4.23, 4.286, 17.408]]}, "run_times": ["melt and quench of 2 cells with the learned potential PET-MAD, 64 runs (164 atoms): 2,055 to 5,384 s each on 4 vCPUs (AMD EPYC, Intel Xeon).", "r²SCAN relaxation, 128 runs (164 atoms): 103 to 858 s each on 16 vCPUs (AMD EPYC, Intel Xeon).", "HSE06 single point, 4 runs (164 atoms): 388 to 704 s each on 16 vCPUs (AMD EPYC, Intel Xeon)."]}